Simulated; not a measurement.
{"formula": "ScSe2I2", "space_group": "P-1", "property": "orbital make-up of the electronic states", "method": {"name": "r²SCAN+rVV10, with Löwdin's projections of the states", "program": "our DFT code", "known_error": "In our tests on 61 crystals, our DFT code and VASP agreed within 0.05 eV on a centre and 1 point on a share nine times in ten, but another choice of orbitals often changes a share by 10 to 60% of itself, and typically moves a centre by 0.1 eV, or by 0.3 for an early metal's d and 0.7 for a metal's p."}, "notes": ["Our DFT code projects the states on free atoms' orbitals, made orthogonal by Löwdin's method, and our own script averages over energy, so counts and shares are approximate.", "A shell's centre is the mean energy of the middle 80% of its filled states, over all its element's atoms, and its marks are the means around their 10% and 90% points. Its count includes its share of the bonds, so a formally empty shell has one too.", "Energies are from the valence-band top, and states are counted down to −17 eV. A shell may have gaps between its marks, so its centre is a mean and needn't be a level. Weight in a distant band can pull a mark far out, and the centre too.", "The shares of the highest filled and the lowest empty state are means over any states that are degenerate with them. Those within 0.3 eV can differ, since a flatter band nearby can outweigh that state.", "The rest of the states lies in shells that aren't named, such as most elements' outer s, or in no orbital, as between the atoms. Most metals' empty p shells aren't projected on, so their neighbours' counts and shares take in part of that weight.", "The d shell of Sc is wide enough to take in part of the neighbours' states, so its weight in the filled states can be too high.", "These states are calculated without spin–orbit coupling, which would split I 5p and Se 4p."], "caution": "The crystal's structure or ground state is in some doubt; see the notes after the results.", "values": {"filled_shells": {"Sc 3d": {"electrons_per_atom": 1.7, "centre_eV": null, "lower_mark_eV": null, "upper_mark_eV": -0.4}, "Se 4p": {"electrons_per_atom": 4.1, "centre_eV": -2.91, "lower_mark_eV": null, "upper_mark_eV": -0.5}, "I 5p": {"electrons_per_atom": 5.4, "centre_eV": -1.64, "lower_mark_eV": -3.1, "upper_mark_eV": -0.4}}, "shares_within_0.3_eV_of_the_valence_band_top_percent": {"I 5p": 50, "Se 4p": 39, "Sc 3d": 10, "the rest": 1}, "shares_within_0.3_eV_of_the_conduction_band_bottom_percent": {"Se 4p": 79, "Sc 3d": 15, "I 5p": 4, "the rest": 2}, "shares_of_the_highest_filled_state_percent": {"I 5p": 62, "Se 4p": 28, "Sc 3d": 9, "the rest": 1}, "shares_of_the_lowest_empty_state_percent": {"Se 4p": 74, "Sc 3d": 22, "I 5p": 2, "the rest": 2}}, "structure": {"cell": {"a": 7.453, "b": 7.679, "c": 7.81, "alpha": 62.24, "beta": 86.68, "gamma": 61.21}, "sites": [["Sc", "2i", 0.1528, 0.1892, 0.4971], ["Se", "2i", 0.0587, 0.335, 0.7814], ["Se", "2i", 0.2268, 0.5401, 0.4283], ["I", "2i", 0.1664, 0.7709, 0.7663], ["I", "2i", 0.41, 0.0809, 0.234]], "relaxed_in": "r²SCAN+rVV10", "starting_structure": "a calculated one from the Alexandria database"}, "ground_state": {"method": "r²SCAN+rVV10", "program": "our DFT code", "energy_above_hull_meV_per_atom": 88, "magnetic_order": "none"}, "notes_on_the_results": {"notes": ["Part of Sc 3d lies far down, among the s bands, which pull its lower mark down to −8.0 eV, and can pull its centre too, which comes out at −1.93 eV, so neither is given as a value.", "Part of Se 4p lies far down, among the s bands, which pull its lower mark down to −5.7 eV, so that isn't given as a value.", "The remaining notes are on the crystal's structure and ground state.", "At its size, the gap in r²SCAN+rVV10 is typically 20 to 40% too narrow, by our tests, and can be under half the real one."]}, "run_times": {"this_property": ["Our DFT code, r²SCAN+rVV10 single point with density of states (10 atoms, 80 k-points, 720-point k-mesh for the density of states): 1.7 min on 16 vCPUs (Intel Xeon)."]}}